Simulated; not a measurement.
{"material": "amorphous SiO₂/largely crystalline HfO₂ with an oxide layer of 75% W and 25% Y", "family": "dipole layers between amorphous silica and largely crystalline hafnia", "design": {"dopant": "Y", "codopant": "W", "share": 75}, "added_cations_1e14_per_cm2": {"W": 5.44, "Y": 1.81}, "method": "Learned potentials made this structure. NEP89 quenched the two films, and PET-MAD relaxed them, and then, with every mass set to 25 u, melted the middle of the stack at 5000 K, held it at 3200 K for 4.5 ps, cooled it to 1400 K in 9 ps and then to 100 K, and relaxed it. r²SCAN at 500 eV (PAW, Γ point, dipole correction) then relaxed it for up to 12 steps, towards 0.12 eV/Å. Atoms tagged 0 stayed where the potentials put them, and those tagged 2 moved as one body. The undoped stacks' and crystalline oxides' values were calculated beforehand in the DFT code, with the same PAW files. A threshold shift is the vacuum step of a blank, which is the same stack with a layer of HfO₂, less this stack's.", "check_against_measurements": "This method missed its check: for six elements, differences between mean shifts were 0.32 V off, where 0.25 was allowed and predicting no change gives 0.44. That supports a large change's direction, and not its size. The other quantities are unchecked. No measured shift was compared for W. Measured with Y alone, in other stacks: −0.14 V for 0.1 nm of its oxide, and −0.22 V for 0.7 nm (Zheng et al., IEEE Transactions on Electron Devices, 2022).", "limits": "There is no silicon channel, gate metal or fixed charge, and the layer was put at the interface by hand. The potentials have no explicit long-range electrostatics. PET-MAD's energies favour large dipoles more than r²SCAN's do, so it probably exaggerates differences between layers. The slab's free faces can set its gap. The melt's height is fixed by an assumed volume for each oxide, which the added thickness mostly repeats.", "note": "This is one small glass. Its step scatters from glass to glass by 0.6 to 1.2 V, depending on the layer, so only the mean of many is a prediction. A state's shares are as the DFT code divides it among the atoms, and another division would give other shares.", "zero_of_the_shifts": "The blank only adds HfO₂ to HfO₂, which should shift nothing, yet its vacuum step lies 0.26 ± 0.05 V from that of the stack with no layer, for an unknown cause. So the zero of these shifts is unsure by about that much, and those from the blank were mostly more negative than the measured ones. This layer's mean shift is negative from the blank and positive from the stack with no layer, so the calculation doesn't show which way it moves a threshold.", "threshold_shift_of_all_cells_V": {"mean": -0.235, "standard_error": 0.076, "cells": 127, "mean_from_the_stack_with_no_layer": 0.027}, "r2SCAN": {"vacuum_step_hafnia_less_silica_eV": 0.324, "slab_gap_eV": 2.677, "highest_filled_state_shares": {"O": 0.96, "Si": 0.0, "Hf": 0.04, "W": 0.0, "Y": 0.0}, "lowest_empty_state_shares": {"O": 0.41, "Si": 0.0, "Hf": 0.03, "W": 0.55, "Y": 0.01}, "threshold_shift_V": -1.12, "largest_force_left_eV_per_angstrom": 0.109, "dopants": {"W": {"effective_coordination_number": 4.22, "oxygen_bond_angstrom": 1.811, "share_of_its_oxygens_on_Si": 0.04, "share_of_its_oxygens_on_Hf": 0.62}, "Y": {"effective_coordination_number": 5.41, "oxygen_bond_angstrom": 2.249, "share_of_its_oxygens_on_Si": 0.17, "share_of_its_oxygens_on_Hf": 0.5}}, "Si_O_Si_bridges": 47, "oxygens_on_one_Si": 2, "O_O_bonds": 0}, "structure_from_the_learned_potentials": {"cell_angstrom": [10.5, 10.5, 30.0], "elements": "O Si O O Si O O O Si O O O Si Si O O Si O O Si Si Si O O O O O O O Si Si O O Si O Si Si O Si O O O O O O O Si O O Si O Si O Si O Si O O O Si O O O Si O O Si Si O O O O O O Hf O O Hf O Hf O Hf O O Hf O O O O O O Hf O O Hf Hf O O Hf O Hf O O O O O O Hf Hf Hf O Hf O Hf Hf O Hf O O O O Hf O O O Hf Hf O O Hf O O O Hf O O Hf O O O Hf O O O O W O O O W O O Y O O O O W O O O O W W O O Y W O O O O O", "tags": "11101001111001111000000001101101110011010000100011111010011010010000101122212222121121212211212111112211211111222112112211221221122212111222122111111111111111111111111111111", "positions_angstrom": [[0.41, 8.434, 12.212], [9.706, 9.46, 11.83], [5.98, 6.176, 8.938], [5.727, 4.44, 7.137], [4.15, 8.179, 11.5], [9.86, 3.636, 5.737], [4.069, 10.345, 7.475], [7.545, 7.852, 10.256], [0.658, 1.552, 11.643], [6.812, 3.815, 9.458], [5.64, 7.961, 12.177], [3.89, 1.062, 5.133], [5.192, 7.603, 5.921], [6.14, 1.099, 10.623], [1.06, 4.67, 9.852], [3.247, 5.734, 8.901], [1.646, 5.977, 9.059], [2.062, 2.992, 5.486], [9.553, 6.292, 5.895], [6.739, 4.906, 8.294], [4.602, 10.347, 5.93], [10.162, 10.208, 6.363], [0.714, 2.523, 7.673], [4.682, 3.587, 5.049], [3.867, 2.398, 7.392], [8.267, 9.004, 12.483], [2.213, 1.299, 12.087], [0.279, 1.008, 5.565], [9.029, 2.458, 9.102], [8.504, 8.644, 9.19], [3.622, 2.554, 5.772], [1.366, 7.241, 10.064], [4.806, 1.598, 11.475], [6.97, 8.674, 11.543], [6.201, 0.14, 6.098], [4.479, 6.776, 8.765], [1.355, 7.226, 11.697], [0.619, 1.318, 10.053], [4.22, 1.172, 8.417], [3.18, 0.944, 9.631], [7.399, 4.626, 5.161], [4.439, 8.884, 5.223], [8.222, 4.952, 7.608], [5.248, 6.187, 5.126], [5.704, 1.289, 9.075], [1.017, 6.368, 7.602], [5.783, 4.693, 5.544], [9.318, 7.638, 8.23], [2.781, 4.14, 11.868], [1.262, 4.399, 11.478], [3.69, 9.713, 11.642], [3.418, 0.71, 11.209], [10.365, 4.46, 18.27], [8.778, 4.847, 6.061], [6.412, 10.077, 10.961], [7.301, 9.563, 6.6], [8.658, 9.953, 5.822], [0.354, 3.109, 11.956], [2.926, 7.348, 12.173], [10.303, 7.266, 6.986], [7.409, 1.962, 11.095], [10.142, 0.188, 7.917], [4.367, 7.405, 7.291], [8.066, 3.14, 10.186], [7.586, 9.566, 8.203], [0.325, 8.695, 6.332], [10.347, 1.604, 8.684], [0.586, 2.57, 6.058], [8.617, 4.288, 11.227], [6.732, 8.081, 6.198], [9.468, 9.487, 10.209], [4.309, 7.888, 9.921], [8.756, 9.403, 22.937], [5.257, 6.68, 23.136], [1.758, 8.155, 24.522], [3.882, 5.443, 21.193], [3.499, 1.759, 24.946], [0.004, 0.318, 23.416], [5.25, 4.151, 22.939], [0.004, 5.567, 23.423], [9.82, 2.754, 16.346], [5.259, 8.154, 24.526], [5.369, 2.28, 19.456], [8.383, 10.092, 19.039], [7.005, 0.316, 23.423], [3.396, 4.996, 17.556], [7.003, 1.756, 24.951], [10.314, 2.668, 21.113], [0.007, 9.45, 24.889], [1.755, 6.68, 23.134], [10.471, 10.421, 21.289], [1.542, 3.49, 20.928], [1.754, 1.431, 23.13], [3.376, 10.343, 16.089], [8.751, 2.903, 24.527], [1.498, 9.25, 20.821], [3.068, 0.045, 20.997], [3.515, 2.812, 21.086], [7.578, 6.921, 15.718], [6.757, 0.637, 17.492], [1.751, 2.902, 24.523], [7.01, 9.45, 24.899], [7.122, 2.822, 21.084], [5.474, 5.253, 19.071], [3.506, 7.01, 24.946], [4.437, 3.476, 15.211], [8.589, 2.756, 19.018], [8.643, 9.311, 20.877], [3.472, 6.071, 19.336], [0.238, 6.286, 19.644], [0.003, 1.756, 24.947], [3.505, 5.567, 23.421], [8.756, 6.681, 23.135], [3.542, 1.409, 19.575], [5.187, 4.326, 16.9], [8.754, 1.433, 23.134], [8.794, 3.913, 20.865], [8.714, 5.398, 16.465], [3.509, 9.453, 24.897], [0.008, 7.008, 24.95], [0.057, 5.201, 21.338], [7.054, 6.565, 19.505], [5.262, 9.401, 22.941], [5.255, 1.429, 23.137], [3.927, 7.682, 18.015], [8.758, 8.154, 24.524], [7.004, 5.566, 23.424], [1.84, 4.919, 19.494], [8.037, 3.407, 13.974], [3.504, 0.317, 23.42], [6.994, 4.199, 24.9], [1.761, 9.402, 22.936], [7.014, 3.509, 17.163], [5.251, 2.904, 24.525], [7.215, 0.273, 21.226], [7.631, 7.726, 17.805], [7.185, 1.369, 19.532], [8.745, 4.153, 22.942], [7.008, 7.006, 24.951], [1.751, 4.151, 22.94], [5.359, 3.895, 20.887], [10.496, 4.198, 24.896], [3.5, 4.202, 24.897], [4.269, 10.244, 18.474], [8.73, 5.602, 19.536], [7.713, 4.644, 12.859], [5.934, 5.907, 16.037], [2.094, 7.397, 20.055], [7.84, 6.21, 13.711], [7.788, 9.68, 17.188], [0.08, 7.219, 17.811], [9.675, 7.564, 15.143], [1.652, 3.637, 17.322], [0.759, 5.796, 12.2], [10.19, 7.993, 20.545], [3.884, 2.279, 17.337], [1.978, 8.238, 16.125], [0.574, 7.089, 16.123], [9.279, 10.134, 16.508], [6.916, 5.325, 21.277], [7.012, 8.868, 15.689], [7.141, 8.027, 20.689], [3.564, 1.641, 15.612], [8.868, 3.782, 17.345], [6.007, 4.49, 12.419], [10.165, 0.455, 12.305], [4.302, 3.298, 13.011], [3.104, 9.216, 17.592], [1.135, 5.451, 15.811], [1.837, 2.295, 19.143], [1.734, 9.634, 18.642], [1.949, 2.249, 15.375], [4.3, 1.3, 14.013]]}, "structure_after_r2SCAN": {"cell_angstrom": [10.5, 10.5, 30.0], "elements": "O Si O O Si O O O Si O O O Si Si O O Si O O Si Si Si O O O O O O O Si Si O O Si O Si Si O Si O O O O O O O Si O O Si O Si O Si O Si O O O Si O O O Si O O Si Si O O O O O O Hf O O Hf O Hf O Hf O O Hf O O O O O O Hf O O Hf Hf O O Hf O Hf O O O O O O Hf Hf Hf O Hf O Hf Hf O Hf O O O O Hf O O O Hf Hf O O Hf O O O Hf O O Hf O O O Hf O O O O W O O O W O O Y O O O O W O O O O W W O O Y W O O O O O", "tags": "11101001111001111000000001101101110011010000100011111010011010010000101122212222121121212211212111112211211111222112112211221221122212111222122111111111111111111111111111111", "positions_angstrom": [[0.405, 8.427, 12.198], [9.698, 9.453, 11.835], [5.985, 6.182, 8.92], [5.727, 4.44, 7.137], [4.145, 8.184, 11.496], [9.86, 3.636, 5.737], [4.069, 10.345, 7.475], [7.529, 7.853, 10.251], [0.65, 1.544, 11.638], [6.821, 3.818, 9.452], [5.63, 7.972, 12.173], [3.89, 1.062, 5.133], [5.192, 7.603, 5.921], [6.125, 1.105, 10.639], [1.08, 4.658, 9.846], [3.251, 5.731, 8.889], [1.65, 5.973, 9.062], [2.062, 2.992, 5.486], [9.553, 6.292, 5.895], [6.739, 4.906, 8.294], [4.602, 10.347, 5.93], [10.162, 10.208, 6.363], [0.714, 2.523, 7.673], [4.682, 3.587, 5.049], [3.867, 2.398, 7.392], [8.261, 8.994, 12.479], [2.198, 1.282, 12.092], [0.279, 1.008, 5.565], [9.036, 2.465, 9.116], [8.499, 8.639, 9.197], [3.622, 2.554, 5.772], [1.364, 7.237, 10.057], [4.803, 1.597, 11.503], [6.961, 8.677, 11.544], [6.201, 0.14, 6.098], [4.479, 6.776, 8.765], [1.352, 7.22, 11.691], [0.623, 1.304, 10.045], [4.22, 1.172, 8.417], [3.184, 0.973, 9.634], [7.399, 4.626, 5.161], [4.439, 8.884, 5.223], [8.222, 4.952, 7.608], [5.248, 6.187, 5.126], [5.698, 1.298, 9.083], [1.017, 6.368, 7.602], [5.783, 4.693, 5.544], [9.318, 7.638, 8.23], [2.791, 4.102, 11.887], [1.286, 4.385, 11.476], [3.677, 9.716, 11.606], [3.416, 0.724, 11.216], [10.446, 4.224, 18.35], [8.778, 4.847, 6.061], [6.417, 10.081, 10.95], [7.301, 9.563, 6.6], [8.658, 9.953, 5.822], [0.353, 3.104, 11.933], [2.921, 7.354, 12.164], [10.303, 7.266, 6.986], [7.4, 1.965, 11.09], [10.142, 0.188, 7.917], [4.367, 7.405, 7.291], [8.068, 3.151, 10.205], [7.586, 9.566, 8.203], [0.325, 8.695, 6.332], [10.347, 1.604, 8.684], [0.586, 2.57, 6.058], [8.594, 4.287, 11.255], [6.732, 8.081, 6.198], [9.465, 9.476, 10.209], [4.312, 7.884, 9.917], [8.818, 9.113, 23.088], [5.318, 6.39, 23.288], [1.819, 7.864, 24.673], [3.927, 5.156, 21.337], [3.56, 1.469, 25.097], [0.065, 0.028, 23.567], [5.312, 3.861, 23.091], [0.065, 5.277, 23.574], [9.749, 2.521, 16.423], [5.32, 7.864, 24.678], [5.437, 1.994, 19.637], [8.444, 9.841, 19.192], [7.066, 0.026, 23.574], [3.445, 4.837, 17.678], [7.064, 1.466, 25.102], [10.389, 2.419, 21.219], [0.068, 9.16, 25.04], [1.816, 6.39, 23.286], [10.544, 10.15, 21.434], [1.617, 3.249, 21.074], [1.815, 1.14, 23.281], [3.572, 10.17, 16.22], [8.812, 2.613, 24.678], [1.566, 8.98, 20.989], [3.141, -0.23, 21.159], [3.576, 2.529, 21.257], [7.684, 6.744, 15.885], [6.9, 0.462, 17.608], [1.813, 2.612, 24.675], [7.072, 9.16, 25.051], [7.198, 2.547, 21.25], [5.522, 4.995, 19.198], [3.568, 6.72, 25.097], [4.431, 3.38, 15.311], [8.621, 2.544, 19.151], [8.713, 9.049, 21.033], [3.535, 5.834, 19.497], [0.301, 6.029, 19.774], [0.065, 1.465, 25.098], [3.566, 5.277, 23.572], [8.817, 6.391, 23.286], [3.611, 1.138, 19.763], [5.232, 4.182, 17.012], [8.815, 1.143, 23.285], [8.854, 3.655, 21.013], [8.774, 5.186, 16.577], [3.57, 9.162, 25.049], [0.07, 6.718, 25.102], [0.114, 4.942, 21.469], [7.118, 6.296, 19.635], [5.324, 9.111, 23.092], [5.316, 1.139, 23.288], [4.068, 7.48, 18.213], [8.819, 7.864, 24.675], [7.065, 5.276, 23.576], [1.908, 4.666, 19.628], [8.038, 3.32, 14.001], [3.565, 0.026, 23.571], [7.056, 3.908, 25.052], [1.822, 9.111, 23.088], [7.043, 3.355, 17.301], [5.312, 2.614, 24.677], [7.28, -0.004, 21.375], [7.712, 7.504, 17.928], [7.258, 1.114, 19.696], [8.807, 3.863, 23.094], [7.07, 6.716, 25.103], [1.813, 3.861, 23.092], [5.426, 3.611, 21.049], [10.558, 3.908, 25.048], [3.561, 3.911, 25.049], [4.434, 10.038, 18.625], [8.791, 5.329, 19.634], [7.696, 4.582, 12.918], [6.024, 5.739, 16.125], [2.155, 7.142, 20.2], [7.896, 6.122, 13.784], [7.914, 9.496, 17.329], [0.202, 6.967, 17.937], [9.804, 7.372, 15.291], [1.75, 3.434, 17.482], [0.774, 5.783, 12.185], [10.261, 7.74, 20.658], [4.065, 2.133, 17.424], [2.132, 8.05, 16.279], [0.717, 6.899, 16.253], [9.43, 9.933, 16.687], [6.979, 5.054, 21.401], [7.144, 8.7, 15.822], [7.245, 7.737, 20.823], [3.666, 1.466, 15.739], [8.902, 3.572, 17.478], [5.969, 4.442, 12.533], [10.147, 0.453, 12.292], [4.259, 3.252, 13.15], [3.274, 9.009, 17.733], [1.247, 5.258, 15.904], [1.95, 2.061, 19.264], [1.902, 9.41, 18.778], [2.007, 1.995, 15.602], [4.323, 1.228, 14.075]]}, "run_times": ["melt and quench of 2 cells with the learned potential PET-MAD, 64 runs (173 atoms): 2,105 to 6,368 s each on 4 vCPUs (AMD EPYC, Intel Xeon).", "r²SCAN relaxation, 128 runs (173 atoms): 142 to 796 s each on 16 vCPUs (AMD EPYC, Intel Xeon).", "HSE06 single point, 4 runs (173 atoms): 520 to 941 s each on 16 vCPUs (AMD EPYC, Intel Xeon)."]}